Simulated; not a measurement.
{"formula": "K2H2Po", "space_group": "C2/c", "property": "relaxed structure and formation energy", "method": {"name": "r²SCAN+rVV10", "program": "our DFT code", "known_error": "On compounds with a large volume per atom in our tests, it missed measured formation enthalpies by 0.06 eV per atom and volumes by 1.7% on average."}, "notes": ["A learned potential took the relaxation's first steps, and DFT finished it. No distortion of lower symmetry was looked for, except any that an order of spins or orbitals brings, so the crystal may be unstable against one.", "The values with spin–orbit coupling rest on a further run, with no atom moved. All the others leave it out. In our tests on six compounds, our DFT code and VASP differed by 0.01 eV per atom on average in the coupling's effect on the formation energy.", "The hull is built from a list of measured and predicted phases of these elements, in the same method. Most of those were relaxed by a learned potential and then loosely by DFT, which in a few left the potential's cell as it was.", "Without spin–orbit coupling, which lowers free atoms of Tl, Pb, Bi and Po, the cohesive energy is too high.", "The density takes Po's mass number as 209.", "The formation energy leaves out zero-point energy, which matters with so much hydrogen.", "Our list of phases has no other structure of this formula, so none was compared.", "Nearly all the compounds of Po from which the hull is built are copies of like elements' compounds, so a missing competing phase is likelier than usual.", "Polonium has no stable isotope, so this crystal is radioactive.", "Without spin–orbit coupling, the gap in r²SCAN+rVV10 of a compound of Pb, Bi or Po can be far wider than the real one, as it is in PbTe and Bi₂Te₃.", "With spin–orbit coupling a gap in r²SCAN+rVV10 is usually too narrow, so it needn't be nearer the real one than the gap without."], "values": {"formation_energy_eV_per_atom": -0.652, "energy_above_hull_meV_per_atom": 0, "cohesive_energy_eV_per_atom": 2.44, "band_gap_eV": 3.34, "gap_is_direct": true, "least_direct_gap_eV": 3.34, "density_g_per_cm3": 3.37, "volume_Å3_per_atom": 28.52, "magnetic_order": "none", "formation_energy_with_spin_orbit_eV_per_atom": -0.609, "band_gap_with_spin_orbit_eV": 2.79, "least_direct_gap_with_spin_orbit_eV": 2.79, "dimensions_of_bonding": 3, "is_polar": false, "nearest_neighbours_Å": {"H–H": 0.75, "K–H": 3.38, "K–Po": 3.58}, "neighbours": {"K": "4 H (1 at 3.38, 2 at 3.40 and 1 at 3.42 Å) and 4 Po at 3.58 to 3.61 Å [KH₄ tetrahedron, angles 102 to 122°]", "H": "1 H at 0.75 Å and 4 K (1 at 3.38, 2 at 3.40 and 1 at 3.42 Å)", "Po": "8 K at 3.58 to 3.61 Å"}, "lowest_mixture_of_other_formulas": [{"formula": "K2Po", "space_group": "Pnma", "share_of_atoms": 0.6, "formation_energy_eV_per_atom": -1.07, "structure_is_by_analogy": true}, {"formula": "H2", "space_group": "I4/mmm", "share_of_atoms": 0.4, "formation_energy_eV_per_atom": -0.004, "structure_is_from": "the Materials Project"}], "energy_above_that_mixture_meV_per_atom": -8}, "structure": {"cell": {"a": 10.311, "b": 5.829, "c": 10.137, "beta": 110.58}, "sites": [["K", "8f", 0.1273, 0.2341, 0.1272], ["H", "8f", 0.223, 0.2942, 0.4822], ["Po", "4e", 0, 0.7302, 0.25]], "relaxed_in": "r²SCAN+rVV10", "before_relaxation": {"source": "a guess, made by putting other elements into another crystal's structure, with its cell estimated from like compounds, by learned potentials and a fit to DFT's volumes", "space_group": "C2/c", "cell": {"a": 10.311, "b": 5.819, "c": 10.174, "beta": 110.77}, "sites": [["K", "8f", 0.1268, 0.2345, 0.1264], ["H", "8f", 0.224, 0.2932, 0.479], ["Po", "4e", 0, 0.7324, 0.25]]}}, "notes_on_the_results": {"notes": ["The formation energy is relative to bcc K, H₂ molecules and simple cubic Po.", "The relaxed crystal is itself among the listed phases, one built by analogy with a form of K₂H₂Te.", "No moments survive from a start with parallel spins.", "The band gap is direct, at the zone-boundary point k = (1, 0, 0). The valence bands are as high at a point near k = (0.78, 0.25, −0.22), to within 0.01 eV. Here k is in the reciprocal axes of the conventional cell."]}, "run_times": {"relaxation_and_ground_state": ["The learned potential PET-MAD, first guess at the structure, which DFT may not use (10 atoms): 13 s on 4 vCPUs (AMD EPYC).", "Our DFT code, r²SCAN+rVV10 single point, 2 runs (10 atoms): 16 s (24 k-points) and 93 s (32 k-points, spin-polarised) on 4 vCPUs (Intel Xeon).", "Our DFT code, r²SCAN+rVV10 relaxation, 2 runs (10 atoms): 30 s (32 k-points, 14 steps) and 30 s (160 k-points, 2 steps) on 16 vCPUs.", "Our DFT code, r²SCAN+rVV10 single point with band energies (10 atoms, 32 k-points, bands at 78 k-points): 12 s on 16 vCPUs (Intel Xeon).", "Our DFT code, r²SCAN+rVV10 single point with band energies, 2 runs (10 atoms, 32 k-points): 21 s (bands at 11 k-points) and 33 s (bands at 28 k-points) on 4 vCPUs (Intel Xeon).", "Our DFT code, r²SCAN+rVV10+SOC single point with band energies, 2 runs (10 atoms, 24 k-points): 35 s (bands at 10 k-points) and 3.5 min (with a search for the band edges over many further k-points) on 16 vCPUs (Intel Xeon).", "Together these used 96 vCPU-minutes."]}}